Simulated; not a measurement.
{"step": "cyclo[CH(CH2CH3)CH2CH2CH2CH2]* → cyclo[C(CH2CH3)CH2CH2CH2CH2]* + H*", "face": "RuAl(100)", "about": "Part of a network of reactions for the thermal atomic layer deposition of RuAl on itself. The slab was cut from the crystal at rev-vdW-DF2's lattice (a = 2.993 Å), and is 8.8 Å thick, with its lowest 57% of atoms held and Al outermost. In rev-vdW-DF2 it had the lowest surface energy of 8 endings of 5 low-index faces that aren't polar, each in its smallest cell, at chemical potentials midway between those of the film's equilibria with its two neighbouring solids. In rev-vdW-DF2's tests of this slab with Cl, CO and an adatom, a finer k-mesh than the energies' moved an energy of adsorption by up to 0.02 eV (0.9%), a wider cell (where the site was the same) by 0.02 eV (0.9%), and more held layers by 0.02 eV (1.2%), where the percentages are of those energies' mean size.", "method": "Plane-wave PAW DFT in our DFT code. rev-vdW-DF2 made the structures and vibrations, from starts that learned potentials proposed, and r²SCAN+rVV10, optB88-vdW and RPBE are single points on those structures. optB88-vdW is close kin to rev-vdW-DF2, so their agreement shows little, and RPBE has no dispersion, so it binds large fragments too weakly. A star marks what is adsorbed. Each fragment is alone in its cell on a clean face, where a film that grows is crowded and rough. Energies are electronic, with no zero-point energy unless they say so. The slab is Al48Ru36, with its lowest 48 atoms held, in a cell of 1.07 nm² by 27.5 Å, with a dipole correction. Its k-mesh is 2×2 shifted for structures and 3×3 for energies, which are extrapolated from a Gaussian smearing of 0.2 eV. Each energy had a search for lower electronic states. rev-vdW-DF2's also tested for a magnet, and the other methods have spin only where it found one. Wavenumbers are with the slab held still, so by the reduced mass the stretch of a bond to one of its atoms is too low, by up to about half where that atom is much the lighter. Reactants and products are each at their lowest found, and apart, from runs that aren't among those timed here. Free molecules and solids were relaxed in rev-vdW-DF2 too, in cells and meshes of their own, and each method has one cutoff for them and the slab. Atoms count as bonded within 1.22 times the sum of their covalent radii plus 0.1 Å, and hollows of different stacking aren't told apart.", "search": "The learned potential PET-MAD began 18 scans and 40 guesses with the bonds half made, and refined the lowest, which it also tried at 24 other places. Another learned potential climbed from 32 copies of the lowest tops. DFT tried 3 of the lowest paths, and a lower one may exist. Moves between sites and conformers are taken to be faster than the step. One calculator jumped between all these structures, which is the likely cause of any warning on its trajectory's energy.", "known_errors": ["Against 15 barriers of small molecules on Ru, Rh, Ir and NiAl, derived from measurements (three are those of functionals that match molecular beams, one of them RPBE), the mean absolute error was 0.41 eV (46% of the mean size) in rev-vdW-DF2, 0.50 (55%) in r²SCAN+rVV10, 0.35 (39%) in optB88-vdW and 0.16 (18%) in RPBE. On average rev-vdW-DF2 put the 7 from the gas 0.56 eV (77%) too low, the 5 splittings on the surface 0.29 eV (31%) too low and the 3 recombinations 0.28 eV (22%) too high. In rev-vdW-DF2, 29 differences between them of over 0.2 eV (0.87 on average) were 58% off, and 86% had the right sign. So rev-vdW-DF2 missed our pass mark (0.2 eV and 25%, with differences under 50% off and 85% right in sign). RPBE met it. Trends between faces are barely tested. No measured case had a halogen, a precursor or a large ligand, or was on Mo or a silicide.", "A random 162 steps were searched again on PET-MAD alone, about three times as hard and from another seed. In rev-vdW-DF2 its top was over 0.1 eV lower (about 14% of a typical barrier) in 24, and that much higher in 11. Only 10 of the lower ones were converged saddles that lead to the products, and those were at most 0.5 eV lower.", "As a test of the program alone, VASP made r²SCAN+rVV10 single points on the same structures for 1099 steps of smaller fragments without spin. Its barriers differed from our DFT code's by a mean 0.004 eV (0.6% of their mean size), and by at most 0.03."], "outcome": "The top is a saddle that was converged on DFT's forces, with a negative curvature along its mode. DFT relaxations from its two sides gave the structures before and after it. Those could stop at 0.05 eV/Å, so either may be a shelf and no true minimum.", "top_above_the_reactants_eV": {"rev-vdW-DF2": 1.59, "r²SCAN+rVV10": 1.65, "optB88-vdW": 1.69, "RPBE": 1.94, "range": "0.35 eV, 20% of their mean size (0.10 eV without RPBE)"}, "top_above_the_free_molecule_eV": {"rev-vdW-DF2": 1.03, "r²SCAN+rVV10": 1.08, "optB88-vdW": 1.01, "RPBE": 2.16, "range": "1.15 eV, 87% of their mean size (0.07 eV without RPBE)", "signs": "agree"}, "reaction_energy_eV": {"rev-vdW-DF2": 0.25, "r²SCAN+rVV10": 0.5, "optB88-vdW": 0.18, "RPBE": 0.47, "range": "0.32 eV, 91% of their mean size (0.32 eV without RPBE)", "signs": "agree"}, "rates": {"about": "By transition-state theory, at kT/h over the highest in free energy of the top and the two sides, with no tunnelling, diffusion or count of equivalent paths. Where two fragments meet, a constant is per site, and is to be multiplied by both coverages. The adsorbate's atoms vibrate harmonically on a rigid slab, with imaginary modes and those under 50 cm⁻¹ raised to that, which understates the entropy of what is loosely bound.", "°C": [200, 300, 400], "forward": {"rev-vdW-DF2_zero_point_change_to_the_top_eV": -0.17, "rev-vdW-DF2_prefactor_over_the_top_at_300_°C_per_s": "6.4e+11", "log10_rate_constant_per_s": {"rev-vdW-DF2": [-3.4, -0.7, 1.2], "r²SCAN+rVV10": [-4.0, -1.2, 0.8], "optB88-vdW": [-4.4, -1.6, 0.5], "RPBE": [-7.2, -3.8, -1.5], "range": [3.8, 3.1, 2.7], "range_without_RPBE": [1.0, 0.9, 0.7]}}, "backward": {"rev-vdW-DF2_zero_point_change_to_the_top_eV": 0.0, "rev-vdW-DF2_prefactor_over_the_top_at_300_°C_per_s": "1.1e+13", "log10_rate_constant_per_s": {"rev-vdW-DF2": [-1.3, 1.2, 3.0], "r²SCAN+rVV10": [0.7, 2.9, 4.4], "optB88-vdW": [-3.0, -0.2, 1.8], "RPBE": [-2.8, 0.0, 2.0], "range": [3.7, 3.1, 2.6], "range_without_RPBE": [3.7, 3.1, 2.6]}}, "from_the_gas": {"about": "Of an ideal gas that is trapped at every collision, and then either leaves or takes this step, on 15 sites a nm².", "collisions_per_site_and_s_at_10_Pa": [8100.0, 7400.0, 6800.0], "log10_chance_per_collision": {"rev-vdW-DF2": [-14.4, -12.6, -11.4], "r²SCAN+rVV10": [-15.0, -13.1, -11.8], "optB88-vdW": [-14.3, -12.6, -11.3], "RPBE": [-26.5, -22.6, -19.9], "range": [12.2, 10.0, 8.6], "range_without_RPBE": [0.7, 0.5, 0.5]}}}, "in_rev-vdW-DF2": {"apart": {"cyclo[CH(CH2CH3)CH2CH2CH2CH2]*": "no bond to the slab", "cyclo[C(CH2CH3)CH2CH2CH2CH2]*": "C to 1 Al", "H*": "H to 1 Al"}, "along_the_path": {"before": {"eV_against_the_top_on_the_structures_mesh": -1.49, "parting_C8–H9_Å": 1.12, "bonded": "no bond to the slab"}, "top": {"eV_against_the_top_on_the_structures_mesh": 0.0, "parting_C8–H9_Å": 1.58, "bonded": "C to 1 Al; H to 1 Al"}, "after": {"eV_against_the_top_on_the_structures_mesh": -1.24, "parting_C8–H9_Å": 2.7, "bonded": "C to 1 Al; H to 1 Ru"}}, "at_the_top": {"bonds_to_the_slab_Å": {"C8–Al(s)": [2.42], "H9–Al(s)": [1.74]}, "own_bonds_Å": {"C1–C5": 1.53, "C5–C8": 1.53, "C8–C10": 1.57, "C10–C13": 1.53, "C13–C16": 1.53, "C8–C19": 1.53, "C16–C19": 1.53}, "bader_charge_e": -0.74, "bader_charges_e": {"C1": 0.03, "C5": 0.04, "C8": -0.29, "C10": 0.01, "C13": 0.04, "C16": 0.04, "C19": 0.03}, "work_function_eV": {"clean": 3.36, "with_it": 3.02}, "largest_move_of_a_slab_atom_Å": 0.15, "wavenumbers_cm-1": "1269i 41 52 58 87 126 141 146 199 217 293 303 359 481 530 602 703 775 817 832 867 876 901 914 949 990 1008 1016 1037 1080 1118 1125 1167 1204 1213 1257 1264 1275 1288 1291 1301 1352 1370 1406 1422 1430 1441 1449 1453 1540 2622 2704 2879 2890 2927 2931 2934 2942 2972 2984 2989 3002 3008", "structure_Å": "C1 0.00 0.00 4.28; H2 -0.87 -0.03 4.95; H3 0.59 -0.91 4.45; H4 0.62 0.86 4.57; C5 -0.44 0.08 2.81; H6 0.51 0.07 2.20; H7 -0.99 -0.84 2.54; C8 -1.28 1.29 2.41; H9 -0.61 1.46 0.99; C10 -2.72 1.20 3.03; H11 -3.49 0.79 2.35; H12 -2.68 0.52 3.90; C13 -3.05 2.61 3.51; H14 -3.83 2.62 4.29; H15 -3.42 3.23 2.67; C16 -1.69 3.15 3.99; H17 -1.43 2.71 4.96; H18 -1.67 4.24 4.10; C19 -0.73 2.63 2.91; H20 0.32 2.59 3.23; H21 -0.75 3.39 2.07; Al(s) -2.09 1.16 0.13"}}, "notes": ["In RPBE the reactant lies above the free molecule at this structure, so that method's rates here mean little.", "No barrier was sought between the gas and its adsorbed state."], "run_times": ["a search for a fragment's poses with the learned potential PET-MAD (105 atoms): 793 s on 16 vCPUs (AMD EPYC).", "a search for a step's saddles with the learned potential PET-MAD (105 atoms): 1,063 s on 16 vCPUs (AMD EPYC).", "rev-vdW-DF2 search for a saddle and its ends in our DFT code, with the learned potential PET-MAD choosing the steps (105 atoms): 913 s on 16 vCPUs (AMD EPYC).", "rev-vdW-DF2 relaxation of a slab in our DFT code (84 atoms): 28 s on 16 vCPUs (AMD EPYC).", "rev-vdW-DF2 single point on a slab in our DFT code, with a search for lower electronic states, 3 runs (84 to 105 atoms): 16 to 280 s each on 16 vCPUs (AMD EPYC).", "r²SCAN+rVV10 single point on a slab in our DFT code, with a search for lower electronic states, 2 runs (84 to 105 atoms): 105 to 139 s each on 16 vCPUs (AMD EPYC).", "optB88-vdW single point on a slab in our DFT code, with a search for lower electronic states, 2 runs (84 to 105 atoms): 30 to 47 s each on 16 vCPUs (AMD EPYC).", "RPBE single point on a slab in our DFT code, with a search for lower electronic states, 2 runs (84 to 105 atoms): 25 to 30 s each on 16 vCPUs (AMD EPYC).", "searches for saddles and their ends with a learned potential, and not DFT (105 atoms): 21 s on one shared H100.", "rev-vdW-DF2 force constants of an adsorbate by finite differences in our DFT code, 4 runs (105 atoms): 401 to 662 s each on 16 vCPUs (AMD EPYC)."]}